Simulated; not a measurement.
{"subject": "Diffusion of Se along the Σ5 (210)[001] symmetric tilt boundary of Ir (fcc)", "series": ["Solutes and the host's own atoms diffusing along the Σ5 (210)[001] symmetric tilt boundary of Ir (fcc), in which the moving element changes", "Diffusion of Se along grain boundaries of Ir (fcc), in which the boundary changes", "Diffusion of Se along the Σ5 (210)[001] symmetric tilt boundary of metals, in which the host changes"], "method": "Plane-wave PAW r²SCAN, at a cutoff of 570 eV, with no spin–orbit coupling, zero-point energy, tunnelling or entropy. The periodic cell has 150 sites and one defect, 8.6 Å from its images. Its size is fixed, as are the atoms at its second boundary, 13.3 Å away. The perfect crystal's cell has 108 sites, and meshes that are about as dense. A learned potential proposed the defect's forms and the hops between them, some of several atoms at once, within about 4.5 Å of the boundary. An optimiser of ours then relaxed on r²SCAN's forces the forms that might be lowest, and the forms and saddles of the lowest routes, aiming at 0.03 eV/Å, on 5 k-points and with a Gaussian smearing of 0.25 eV. Those runs had no spin. It passed by those of the host's hops that the potential, corrected by the case's DFT results, put about 0.3 eV or more under their route's top. Hops in which atoms pass from site to site in a ring round the cell were left out. Each relaxed hop was traced from end to end, in steps that move no atom by more than about 1 Å, so a short one may have no points but its ends and its top. No frequencies were calculated. Each energy is a single point on 25 k-points, with a search for lower electronic states, extrapolated from a smearing of 0.15 eV. There the program solves a few k-points and interpolates to the rest, and the search's trials take a coarser mesh. The other methods are such single points on r²SCAN's deciding structures, on 25 k-points, scaled to their own volume of Ir: PBEsol (330 eV, lengths × 0.9959) and RPBE (330 eV, lengths × 1.011). Lengths, charges and moments are r²SCAN's. A route is a chain of hops that carries Se on without end, at least partly along the named direction, and its migration barrier is its highest point over that defect's lowest form. A guest and its vacancy or extra atom travel together, within about half the cell's width, so routes on which they part are left out. Each activation energy counts from the lowest state in its own cell, so where the boundary binds the mover it can have a higher one than the crystal and still carry more. An activation energy adds the cost of forming that defect from the lowest state of Se in the same cell, with the host's atoms taken from or given to the perfect crystal.", "known_errors": "In random cases without a gap, a second search, twice as hard and on another potential, changed the easiest direction's value by 0.03 eV on average (2% of the mean value), and by over 0.1 eV in 4 of 32, and the other direction's by 0.02 eV on average (1% of the mean value), and by over 0.1 eV in 3 of 32. In tests, mostly of metals' grain boundaries, a new search in a cell of about twice the area changed the easiest direction's value by 0.15 eV on average (8% of the mean value), and by over 0.1 eV in 7 of 12, and the other direction's by 0.13 eV on average (6% of the mean value), and by over 0.1 eV in 3 of 11. One ordered boundary or interface at 0 K isn't a real one, which is more disordered and has many routes.", "lab_check": "This sort missed its lab check, of activation energies in metals. Differences between guests in one metal were off by 0.41 eV, or 148% of their measured size. Differences between metals' self-diffusion were off by 0.50 eV, or 54% of their measured size. Most guests' measurements are of the triple product, which includes segregation, and were compared with the route's top over the guest in the perfect crystal. The median of three of our higher-energy boundaries stood for a polycrystal. Each was taken in its easiest direction, though a real polycrystal needs the harder ones too.", "clean_boundary": {"method": "r²SCAN", "crystal": "fcc", "sigma": 5, "disorientation_deg": 36.87, "energy_J_m2": 1.634, "excess_volume_A": 0.4, "work_of_separation_J_m2": 5.07, "roomiest_hole_radius_A": 2.25, "roomiest_hole_radius_in_the_bulk_A": 1.92, "repeat_in_coincidence_cells": 1, "found_by": "A search of 5,099 trials on interatomic potentials, ranked by the learned PET-MAD, varied the grains' slide, the boundary's number of atoms and its repeat, at the crystal's composition. r²SCAN relaxed the lowest candidates, and this is the lowest of those that ended soundly, or the simplest that ties with it."}, "in_the_perfect_crystal": [{"defect": "Se on a site", "searched": {"PET-MAD": {"starts": 5, "forms": 1}, "r²SCAN": {"forms": 1}}, "forms": [{"form": "A", "Se": {"neighbours_A": {"Ir": [2.56, 2.57, 2.58, 2.59, 2.75, 2.76, 2.78, 2.8, 2.94, 2.94, 2.96, 2.97]}, "next_atom_beyond_those_A": 3.57, "Voronoi_volume_A3": 14.7, "from_the_nearest_Ir_site_A": 0.28, "Bader_charge_e": 0.15}, "over_the_lowest_form_eV": {"r²SCAN": 0.0}}], "lowest_form_over_the_lowest_state_of_Se_here_eV": {"r²SCAN": 0.0, "PBEsol": 0.0, "RPBE": 0.0}}, {"defect": "Se in place of Ir, with one Ir vacancy", "searched": {"PET-MAD": {"starts": 20, "forms": 6, "paths": 14}, "r²SCAN": {"forms": 1, "paths": 2}}, "forms": [{"form": "A", "Se": {"neighbours_A": {"Ir": [2.49, 2.49, 2.49, 2.49]}, "next_atom_beyond_those_A": 2.83, "Voronoi_volume_A3": 17.0, "from_the_nearest_Ir_site_A": 0.64, "Bader_charge_e": 0.1}, "emptiest_Ir_site_before_it_was_emptied": {"neighbours_A": {"Ir": [2.72, 2.72, 2.72, 2.72, 2.72, 2.72, 2.72, 2.72, 2.72, 2.72, 2.72, 2.72]}, "next_atom_beyond_those_A": 3.84, "Voronoi_volume_A3": 14.2}, "nearest_atom_to_that_site_now_A": 2.08, "Se_to_that_A": 2.08, "over_the_lowest_form_eV": {"r²SCAN": 0.0}}], "lowest_form_over_the_lowest_state_of_Se_here_eV": {"r²SCAN": 0.75, "PBEsol": 1.11, "RPBE": 0.81}, "main_hops": [{"hop": 1, "between_forms": ["A", "A"], "atoms_that_move_A": [["Se", 1.44]], "Se_at_the_top": {"neighbours_A": {"Ir": [2.4, 2.4, 2.4, 2.4]}, "next_atom_beyond_those_A": 3.06, "Voronoi_volume_A3": 17.7, "Bader_charge_e": 0.08}, "top_over_its_two_ends_eV": {"r²SCAN": [0.25, 0.25]}, "top_over_the_lowest_form_eV": {"r²SCAN": 0.25}}, {"hop": 2, "between_forms": ["A", "A"], "atoms_that_move_A": [["Ir", 2.73]], "Ir_at_the_top": {"neighbours_A": {"Se": [2.34], "Ir": [2.5, 2.53, 2.69, 2.7, 2.7]}, "next_atom_beyond_those_A": 3.34, "Voronoi_volume_A3": 18.0, "Bader_charge_e": 0.06}, "top_over_its_two_ends_eV": {"r²SCAN": [2.37, 2.37]}, "top_over_the_lowest_form_eV": {"r²SCAN": 2.37}}], "lowest_route_in_any_direction": {"hops_in_a_repeat": 4, "repeat_A": 2.72, "highest_hop": 2, "migration_barrier_eV": {"r²SCAN": 2.37, "PBEsol": 2.47, "RPBE": 2.26}}}, {"defect": "Se as an interstitial, or on a site beside an interstitial Ir atom", "not_calculated": "The learned potential put this defect's forms, and any routes that it found, over 1 eV above another's."}], "at_the_boundary": [{"defect": "Se on a site", "searched": {"PET-MAD": {"starts": 26, "forms": 10}, "r²SCAN": {"forms": 4}}, "forms": [{"form": "A", "Se": {"height_A": 1.14, "neighbours_A": {"Ir": [2.36, 2.46, 2.46, 2.48, 2.61, 2.89, 2.89]}, "next_atom_beyond_those_A": 3.24, "Voronoi_volume_A3": 15.9, "from_the_nearest_Ir_site_A": 0.59, "Bader_charge_e": 0.06}, "over_the_lowest_form_eV": {"r²SCAN": 0.0}}, {"form": "B", "Se": {"height_A": 1.27, "neighbours_A": {"Ir": [2.39, 2.55, 2.56, 2.59, 2.59, 2.74, 2.74, 3.02, 3.03, 3.03]}, "next_atom_beyond_those_A": 3.56, "Voronoi_volume_A3": 15.3, "from_the_nearest_Ir_site_A": 0.1, "Bader_charge_e": 0.02}, "over_the_lowest_form_eV": {"r²SCAN": 0.07}}], "lowest_form_over_the_lowest_state_of_Se_here_eV": {"r²SCAN": 0.0, "PBEsol": 0.0, "RPBE": 0.0}}, {"defect": "Se in place of Ir, with one Ir vacancy", "searched": {"PET-MAD": {"starts": 224, "forms": 254, "paths": 1131}, "r²SCAN": {"forms": 22, "paths": 20, "further_tops_looked_at": 27}}, "forms": [{"form": "A", "Se": {"height_A": 0.03, "neighbours_A": {"Ir": [2.48, 2.48, 2.48, 2.64]}, "next_atom_beyond_those_A": 3.28, "Voronoi_volume_A3": 20.4, "from_the_nearest_Ir_site_A": 1.5, "Bader_charge_e": 0.07}, "emptiest_Ir_site_before_it_was_emptied": {"height_A": 1.17, "neighbours_A": {"Ir": [2.41, 2.62, 2.62, 2.62, 2.64, 2.69, 2.69, 2.83, 2.85, 2.85]}, "next_atom_beyond_those_A": 3.68, "Voronoi_volume_A3": 14.9}, "nearest_atom_to_that_site_now_A": 1.52, "Se_to_that_A": 1.52, "over_the_lowest_form_eV": {"r²SCAN": 0.0}}, {"form": "B", "Se": {"height_A": 1.24, "neighbours_A": {"Ir": [2.4, 2.41, 2.46, 2.47]}, "next_atom_beyond_those_A": 2.82, "Voronoi_volume_A3": 17.7, "from_the_nearest_Ir_site_A": 0.83, "Bader_charge_e": 0.02}, "emptiest_Ir_site_before_it_was_emptied": {"height_A": 2.81, "neighbours_A": {"Ir": [2.62, 2.62, 2.71, 2.71, 2.71, 2.72, 2.73, 2.74, 2.74, 2.74, 2.74, 2.94]}, "next_atom_beyond_those_A": 3.82, "Voronoi_volume_A3": 14.3}, "nearest_atom_to_that_site_now_A": 2.02, "Se_to_that_A": 2.02, "over_the_lowest_form_eV": {"r²SCAN": 0.04}}, {"form": "C", "Se": {"height_A": 0.48, "neighbours_A": {"Ir": [2.35, 2.45, 2.45]}, "next_atom_beyond_those_A": 3.04, "Voronoi_volume_A3": 20.0, "from_the_nearest_Ir_site_A": 1.04, "Bader_charge_e": 0.01}, "emptiest_Ir_site_before_it_was_emptied": {"height_A": 1.23, "neighbours_A": {"Ir": [2.41, 2.62, 2.62, 2.63, 2.64, 2.69, 2.69, 2.81, 2.87, 2.87]}, "next_atom_beyond_those_A": 3.68, "Voronoi_volume_A3": 15.0}, "nearest_atom_to_that_site_now_A": 1.78, "Se_to_that_A": 1.78, "over_the_lowest_form_eV": {"r²SCAN": 0.22}}, {"form": "D", "Se": {"height_A": 0.62, "neighbours_A": {"Ir": [2.44, 2.47, 2.53, 2.6, 2.81]}, "next_atom_beyond_those_A": 3.09, "Voronoi_volume_A3": 19.5, "from_the_nearest_Ir_site_A": 1.29, "Bader_charge_e": 0.05}, "emptiest_Ir_site_before_it_was_emptied": {"height_A": 0.02, "neighbours_A": {"Ir": [2.8, 2.8, 2.8, 2.8, 2.81, 2.83, 2.85, 2.85, 2.87, 2.87, 2.92, 2.94]}, "next_atom_beyond_those_A": 3.84, "Voronoi_volume_A3": 16.9}, "nearest_atom_to_that_site_now_A": 1.97, "Se_to_that_A": 1.97, "over_the_lowest_form_eV": {"r²SCAN": 0.69}}, {"form": "E", "Se": {"height_A": 0.71, "neighbours_A": {"Ir": [2.31, 2.35, 2.39, 2.43]}, "next_atom_beyond_those_A": 2.99, "Voronoi_volume_A3": 17.1, "from_the_nearest_Ir_site_A": 1.34, "Bader_charge_e": 0.08}, "emptiest_Ir_site_before_it_was_emptied": {"height_A": 1.17, "neighbours_A": {"Ir": [2.41, 2.62, 2.62, 2.62, 2.64, 2.69, 2.69, 2.83, 2.85, 2.85]}, "next_atom_beyond_those_A": 3.68, "Voronoi_volume_A3": 14.9}, "nearest_atom_to_that_site_now_A": 2.07, "Se_to_that_A": 4.08, "host_atoms_well_off_their_sites": 1, "over_the_lowest_form_eV": {"r²SCAN": 0.82}}, {"form": "F", "Se": {"height_A": 0.29, "neighbours_A": {"Ir": [2.27, 2.36, 2.41, 2.41, 2.5]}, "next_atom_beyond_those_A": 2.8, "Voronoi_volume_A3": 15.5, "from_the_nearest_Ir_site_A": 2.11, "Bader_charge_e": 0.04}, "emptiest_Ir_site_before_it_was_emptied": {"height_A": 1.23, "neighbours_A": {"Ir": [2.41, 2.62, 2.62, 2.63, 2.64, 2.69, 2.69, 2.81, 2.87, 2.87]}, "next_atom_beyond_those_A": 3.68, "Voronoi_volume_A3": 15.0}, "nearest_atom_to_that_site_now_A": 2.18, "Se_to_that_A": 2.18, "over_the_lowest_form_eV": {"r²SCAN": 0.98}}, {"form": "G", "Se": {"height_A": 1.26, "neighbours_A": {"Ir": [2.37, 2.44, 2.52, 2.59, 2.59, 2.61, 2.8]}, "next_atom_beyond_those_A": 3.05, "Voronoi_volume_A3": 15.3, "from_the_nearest_Ir_site_A": 0.42, "Bader_charge_e": 0.05}, "emptiest_Ir_site_before_it_was_emptied": {"height_A": 1.23, "neighbours_A": {"Ir": [2.41, 2.62, 2.62, 2.63, 2.64, 2.69, 2.69, 2.81, 2.87, 2.87]}, "next_atom_beyond_those_A": 3.68, "Voronoi_volume_A3": 15.0}, "nearest_atom_to_that_site_now_A": 2.21, "Se_to_that_A": 3.76, "over_the_lowest_form_eV": {"r²SCAN": 1.09}}], "lowest_form_over_the_lowest_state_of_Se_here_eV": {"r²SCAN": 0.31, "PBEsol": 0.52, "RPBE": 0.28}, "main_hops": [{"hop": 1, "between_forms": ["F", "G"], "atoms_that_move_A": [["Se", 2.05]], "Se_at_the_top": {"height_A": 0.86, "neighbours_A": {"Ir": [2.3, 2.34, 2.35, 2.36]}, "next_atom_beyond_those_A": 2.86, "Voronoi_volume_A3": 16.3, "Bader_charge_e": 0.06}, "top_over_its_two_ends_eV": {"r²SCAN": [0.25, 0.14]}, "top_over_the_lowest_form_eV": {"r²SCAN": 1.23}}, {"hop": 2, "between_forms": ["one that isn't listed", "one that isn't listed"], "atoms_that_move_A": [["Ir", 2.49]], "Ir_at_the_top": {"height_A": 1.49, "neighbours_A": {"Se": [2.4], "Ir": [2.49, 2.53, 2.61, 2.68, 2.75, 2.91, 3.13]}, "next_atom_beyond_those_A": 3.5, "Voronoi_volume_A3": 16.8, "Bader_charge_e": 0.01}, "top_over_the_lowest_form_eV": {"r²SCAN": 1.6}}, {"hop": 3, "between_forms": ["G", "one that isn't listed"], "atoms_that_move_A": [["Ir", 2.76]], "Ir_at_the_top": {"height_A": 1.49, "neighbours_A": {"Se": [2.38], "Ir": [2.5, 2.55, 2.69, 2.74, 2.78, 3.01]}, "next_atom_beyond_those_A": 3.17, "Voronoi_volume_A3": 17.0, "Bader_charge_e": 0.0}, "top_over_the_lowest_form_eV": {"r²SCAN": 1.62}}, {"hop": 4, "between_forms": ["E", "C"], "atoms_that_move_A": [["Ir", 2.06]], "Ir_at_the_top": {"height_A": 0.78, "neighbours_A": {"Ir": [2.38, 2.48, 2.49, 2.78, 2.86], "Se": [2.5]}, "next_atom_beyond_those_A": 3.21, "Voronoi_volume_A3": 16.8, "Bader_charge_e": 0.06}, "top_over_its_two_ends_eV": {"r²SCAN": [0.85, 1.46]}, "top_over_the_lowest_form_eV": {"r²SCAN": 1.68}}, {"hop": 5, "between_forms": ["one that isn't listed", "one that isn't listed"], "atoms_that_move_A": [["Ir", 2.77], ["Se", 2.46]], "Se_at_the_top": {"height_A": 0.68, "neighbours_A": {"Ir": [2.29, 2.35, 2.37, 2.38]}, "next_atom_beyond_those_A": 3.08, "Voronoi_volume_A3": 17.3, "Bader_charge_e": 0.1}, "top_over_the_lowest_form_eV": {"r²SCAN": 2.19}}, {"hop": 6, "between_forms": ["D", "C"], "atoms_that_move_A": [["Ir", 2.79], ["Se", 1.73]], "Se_at_the_top": {"height_A": 0.58, "neighbours_A": {"Ir": [2.36, 2.46, 2.54, 2.72, 2.88, 2.95]}, "next_atom_beyond_those_A": 3.16, "Voronoi_volume_A3": 17.9, "Bader_charge_e": 0.03}, "top_over_its_two_ends_eV": {"r²SCAN": [1.59, 2.06]}, "top_over_the_lowest_form_eV": {"r²SCAN": 2.28}}], "lowest_route_along_[001]": {"hops_in_a_repeat": 12, "repeat_A": {"[001]": 3.85, "[1-20]": 0.0}, "highest_hop": 4, "migration_barrier_eV": {"r²SCAN": 1.68, "PBEsol": 1.8, "RPBE": 1.6}}, "lowest_route_along_[1-20]": {"hops_in_a_repeat": 13, "repeat_A": {"[001]": 1.92, "[1-20]": 4.3}, "highest_hop": 6, "migration_barrier_eV": {"r²SCAN": 2.28, "PBEsol": 2.35, "RPBE": 2.1}}}, {"defect": "Se as an interstitial, or on a site beside an interstitial Ir atom", "searched": {"PET-MAD": {"starts": 159, "forms": 51, "paths": 828}, "r²SCAN": {"forms": 11, "paths": 6, "further_tops_looked_at": 32}}, "forms": [{"form": "A", "Se": {"height_A": 0.03, "neighbours_A": {"Ir": [2.35, 2.35, 2.42, 2.42, 2.43, 2.43]}, "next_atom_beyond_those_A": 3.45, "Voronoi_volume_A3": 14.8, "from_the_nearest_Ir_site_A": 1.93, "Bader_charge_e": 0.12}, "host_atoms_well_off_their_sites": 2, "over_the_lowest_form_eV": {"r²SCAN": 0.0}}, {"form": "B", "Se": {"height_A": 0.03, "neighbours_A": {"Ir": [2.3, 2.3, 2.37, 2.39, 2.39, 2.4]}, "next_atom_beyond_those_A": 3.38, "Voronoi_volume_A3": 13.5, "from_the_nearest_Ir_site_A": 1.9, "Bader_charge_e": 0.14}, "over_the_lowest_form_eV": {"r²SCAN": 0.2}}, {"form": "C", "Se": {"height_A": 0.03, "neighbours_A": {"Ir": [2.3, 2.37, 2.37, 2.41, 2.41]}, "next_atom_beyond_those_A": 3.2, "Voronoi_volume_A3": 15.5, "from_the_nearest_Ir_site_A": 1.07, "Bader_charge_e": 0.09}, "Ir_atom_farthest_off_a_site": {"height_A": 0.03, "neighbours_A": {"Se": [2.3], "Ir": [2.49, 2.49, 2.53, 2.53, 2.76, 2.76, 2.78, 2.79]}, "next_atom_beyond_those_A": 3.52, "Voronoi_volume_A3": 14.3, "from_the_nearest_Ir_site_A": 1.39}, "Se_to_that_A": 2.3, "host_atoms_well_off_their_sites": 1, "over_the_lowest_form_eV": {"r²SCAN": 0.22}}, {"form": "D", "Se": {"height_A": 0.99, "neighbours_A": {"Ir": [2.4, 2.4, 2.42, 2.49, 2.49, 2.57]}, "next_atom_beyond_those_A": 3.03, "Voronoi_volume_A3": 14.8, "from_the_nearest_Ir_site_A": 0.69, "Bader_charge_e": 0.04}, "Ir_atom_farthest_off_a_site": {"height_A": 0.3, "neighbours_A": {"Ir": [2.39, 2.49, 2.53, 2.61, 2.63, 2.76, 2.77, 2.86], "Se": [2.4]}, "next_atom_beyond_those_A": 3.17, "Voronoi_volume_A3": 13.8, "from_the_nearest_Ir_site_A": 1.86}, "Se_to_that_A": 2.4, "host_atoms_well_off_their_sites": 1, "over_the_lowest_form_eV": {"r²SCAN": 0.37}}, {"form": "E", "Se": {"height_A": 0.1, "neighbours_A": {"Ir": [2.29, 2.37, 2.38, 2.38, 2.45, 2.5]}, "next_atom_beyond_those_A": 3.36, "Voronoi_volume_A3": 14.9, "from_the_nearest_Ir_site_A": 1.85, "Bader_charge_e": 0.13}, "Ir_atom_farthest_off_a_site": {"height_A": 0.29, "neighbours_A": {"Ir": [2.38, 2.47, 2.58, 2.63, 2.65, 2.73, 2.79, 2.81], "Se": [2.5]}, "next_atom_beyond_those_A": 3.19, "Voronoi_volume_A3": 14.9, "from_the_nearest_Ir_site_A": 1.86}, "Se_to_that_A": 2.5, "host_atoms_well_off_their_sites": 1, "over_the_lowest_form_eV": {"r²SCAN": 1.17}}], "lowest_form_over_the_lowest_state_of_Se_here_eV": {"r²SCAN": 1.27, "PBEsol": 1.44, "RPBE": 1.2}, "main_hops": [{"hop": 1, "between_forms": ["one that isn't listed", "C"], "atoms_that_move_A": [["Se", 1.64], ["Ir", 1.23]], "Se_at_the_top": {"height_A": 0.03, "neighbours_A": {"Ir": [2.28, 2.28, 2.41, 2.42, 2.5, 2.85, 2.86, 2.87, 2.94]}, "next_atom_beyond_those_A": 3.41, "Voronoi_volume_A3": 13.4, "Bader_charge_e": 0.01}, "top_over_the_lowest_form_eV": {"r²SCAN": 0.47}}, {"hop": 2, "between_forms": ["C", "C"], "atoms_that_move_A": [["Se", 1.47]], "Se_at_the_top": {"height_A": 0.06, "neighbours_A": {"Ir": [2.46, 2.46, 2.67, 2.68, 2.79, 2.83, 2.84]}, "next_atom_beyond_those_A": 3.13, "Voronoi_volume_A3": 16.9, "Bader_charge_e": 0.05}, "top_over_its_two_ends_eV": {"r²SCAN": [0.3, 0.3]}, "top_over_the_lowest_form_eV": {"r²SCAN": 0.52}}, {"hop": 3, "between_forms": ["D", "E"], "atoms_that_move_A": [["Se", 1.8]], "Se_at_the_top": {"height_A": 0.38, "neighbours_A": {"Ir": [2.31, 2.32, 2.33, 2.54, 2.69, 2.8, 2.8]}, "next_atom_beyond_those_A": 3.39, "Voronoi_volume_A3": 15.7, "Bader_charge_e": 0.09}, "top_over_its_two_ends_eV": {"r²SCAN": [1.0, 0.2]}, "top_over_the_lowest_form_eV": {"r²SCAN": 1.37}}, {"hop": 4, "between_forms": ["E", "B"], "atoms_that_move_A": [["Ir", 1.85]], "Ir_at_the_top": {"height_A": 0.71, "neighbours_A": {"Ir": [2.37, 2.42, 2.64, 2.66, 2.73, 2.97], "Se": [2.43]}, "next_atom_beyond_those_A": 3.07, "Voronoi_volume_A3": 15.9, "Bader_charge_e": 0.01}, "top_over_its_two_ends_eV": {"r²SCAN": [0.56, 1.54]}, "top_over_the_lowest_form_eV": {"r²SCAN": 1.74}}], "lowest_route_along_[001]": {"hops_in_a_repeat": 3, "repeat_A": {"[001]": 3.84, "[1-20]": 0.0}, "highest_hop": 2, "migration_barrier_eV": {"r²SCAN": 0.52, "PBEsol": 0.35, "RPBE": 0.42}}, "lowest_route_along_[1-20]": {"hops_in_a_repeat": 6, "repeat_A": {"[001]": 1.92, "[1-20]": 4.3}, "highest_hop": 4, "migration_barrier_eV": {"r²SCAN": 1.74, "PBEsol": 1.78, "RPBE": 1.59}}}], "result": {"in the perfect crystal": {"carried_in_r²SCAN_by": "Se in place of Ir, with one Ir vacancy", "activation_energy_eV": {"r²SCAN": 3.12, "PBEsol": 3.58, "RPBE": 3.07}}, "along [001]": {"carried_in_r²SCAN_by": "Se as an interstitial, or on a site beside an interstitial Ir atom", "activation_energy_eV": {"r²SCAN": 1.79, "PBEsol": 1.79, "RPBE": 1.62}}, "along [1-20]": {"carried_in_r²SCAN_by": "Se in place of Ir, with one Ir vacancy", "activation_energy_eV": {"r²SCAN": 2.59, "PBEsol": 2.87, "RPBE": 2.37}}, "segregation_energy_eV_negative_if_bound": {"r²SCAN": -1.74, "PBEsol": -1.62, "RPBE": -1.51}, "easiest_top_over_the_lowest_state_in_the_perfect_crystal_eV": {"r²SCAN": 0.05, "PBEsol": 0.18, "RPBE": 0.11}, "easiest_direction_less_the_perfect_crystal_eV": {"r²SCAN": -1.33, "PBEsol": -1.79, "RPBE": -1.45}, "agreement": "The methods agree on the sign. In r²SCAN, PBEsol and RPBE the activation energy is lower along the boundary. They span 0.46 eV, or 26% of the largest.", "with_the_segregation_energy_counted": {"about": "That difference plus the segregation energy is the change in the activation energy of the flux of Se, while it's dilute and in equilibrium with the perfect crystal. A strongly bound one soon fills its sites, and then gains less.", "easiest_direction_less_the_perfect_crystal_eV": {"r²SCAN": -3.07, "PBEsol": -3.41, "RPBE": -2.96}, "agreement": "The methods agree on the sign. In r²SCAN, PBEsol and RPBE that flux has a lower activation energy along the boundary. They span 0.45 eV, or 13% of the largest."}, "log10_rates": {"about": "The common logarithm of (kT/h) exp(−E/kT), per second, with that activation energy as E. The prefactor is assumed, and entropies and correlation are left out, so it may be off by a few powers of ten.", "at_100_C": {"easiest direction": {"r²SCAN": -11.3, "PBEsol": -11.3, "RPBE": -9.0, "spread": 2.3}, "perfect crystal": {"r²SCAN": -29.2, "PBEsol": -35.5, "RPBE": -28.6, "spread": 6.9}}, "at_400_C": {"easiest direction": {"r²SCAN": -0.3, "PBEsol": -0.3, "RPBE": 1.0, "spread": 1.3}, "perfect crystal": {"r²SCAN": -10.2, "PBEsol": -13.7, "RPBE": -9.8, "spread": 3.9}}}}, "structures": {"of": "Se as an interstitial, or on a site beside an interstitial Ir atom, at the boundary, relaxed in r²SCAN", "cell_A": [[9.6125, 4.2988, 0.0], [0.0, 8.5976, 0.0], [0.0, 0.0, 26.6006]], "boundary_at_z_A": 13.3, "symbols": "Ir Ir Ir Ir Ir Ir Ir Ir Ir Ir Ir Ir Ir Ir Ir Ir Ir Ir Ir Ir Ir Ir Ir Ir Ir Ir Ir Ir Ir Ir Ir Ir Ir Ir Ir Ir Ir Ir Ir Ir Ir Ir Ir Ir Ir Ir Ir Ir Ir Ir Ir Ir Ir Ir Ir Ir Ir Ir Ir Ir Ir Ir Ir Ir Ir Ir Ir Ir Ir Ir Ir Ir Ir Ir Ir Ir Ir Ir Ir Ir Ir Ir Ir Ir Ir Ir Ir Ir Ir Ir Ir Ir Ir Ir Ir Ir Ir Ir Ir Ir Ir Ir Ir Ir Ir Ir Ir Ir Ir Ir Ir Ir Ir Ir Ir Ir Ir Ir Ir Ir Ir Ir Ir Ir Ir Ir Ir Ir Ir Ir Ir Ir Ir Ir Ir Ir Ir Ir Ir Ir Ir Ir Ir Ir Ir Ir Ir Ir Ir Ir Se", "lowest_form_A": [[3.84, 0.48, 1.17], [3.84, 3.02, 1.84], [3.84, 3.0, 24.7], [3.84, 0.45, 25.37], [1.92, 2.21, 26.58], [5.77, 4.78, 1.17], [5.77, 7.32, 1.84], [5.77, 7.3, 24.7], [5.77, 4.75, 25.37], [3.84, 6.51, 26.58], [7.69, 9.08, 1.17], [7.69, 11.62, 1.84], [7.69, 11.59, 24.7], [7.69, 9.05, 25.37], [5.77, 10.81, 26.58], [9.61, 4.78, 1.17], [9.61, 7.32, 1.84], [9.61, 7.3, 24.7], [9.61, 4.75, 25.37], [7.69, 6.51, 26.58], [11.54, 9.08, 1.17], [11.54, 11.62, 1.84], [11.54, 11.59, 24.7], [11.54, 9.05, 25.37], [9.61, 10.81, 26.58], [1.92, 1.3, 2.73], [1.92, 3.85, 3.62], [3.84, 2.15, 4.43], [1.92, 0.43, 5.3], [1.92, 3.01, 6.18], [3.84, 1.3, 6.97], [3.83, 3.87, 7.88], [1.92, 2.18, 8.74], [3.84, 0.45, 9.55], [3.82, 3.01, 10.47], [1.92, 1.21, 11.19], [4.32, 1.88, 13.27], [0.59, 4.32, 13.26], [1.92, 1.2, 15.35], [3.82, 2.99, 16.07], [3.84, 0.44, 16.99], [1.92, 2.16, 17.8], [3.83, 3.85, 18.66], [3.84, 1.28, 19.57], [1.92, 2.99, 20.36], [1.92, 0.41, 21.24], [3.84, 2.13, 22.11], [1.92, 3.83, 22.92], [1.92, 1.27, 23.81], [3.84, 5.6, 2.74], [3.85, 8.15, 3.62], [5.77, 6.45, 4.43], [3.85, 4.72, 5.31], [3.84, 7.31, 6.17], [5.78, 5.61, 6.99], [5.76, 8.18, 7.87], [3.84, 6.45, 8.72], [5.76, 4.74, 9.54], [5.77, 7.31, 10.41], [3.9, 5.61, 11.24], [3.88, 8.12, 12.04], [5.81, 6.38, 13.28], [3.88, 8.1, 14.5], [3.9, 5.59, 15.3], [5.77, 7.3, 16.13], [5.76, 4.73, 17.0], [3.84, 6.43, 17.82], [5.77, 8.16, 18.67], [5.78, 5.59, 19.55], [3.84, 7.29, 20.37], [3.85, 4.7, 21.24], [5.77, 6.43, 22.11], [3.84, 8.13, 22.92], [3.84, 5.58, 23.8], [5.77, 9.9, 2.73], [5.77, 12.45, 3.62], [7.69, 10.75, 4.43], [5.77, 9.02, 5.3], [5.76, 11.61, 6.18], [7.68, 9.9, 6.99], [7.69, 12.48, 7.87], [5.76, 10.75, 8.72], [7.7, 9.04, 9.54], [7.68, 11.61, 10.41], [5.82, 9.86, 11.29], [5.78, 12.43, 12.02], [7.65, 10.68, 13.27], [5.78, 12.41, 14.52], [5.82, 9.85, 15.25], [7.68, 11.6, 16.13], [7.7, 9.03, 17.0], [5.76, 10.73, 17.82], [7.69, 12.46, 18.67], [7.68, 9.88, 19.55], [5.76, 11.59, 20.36], [5.77, 9.0, 21.24], [7.69, 10.73, 22.11], [5.77, 12.43, 22.92], [5.77, 9.88, 23.81], [7.69, 5.6, 2.73], [7.69, 8.15, 3.62], [9.61, 6.45, 4.43], [7.69, 4.72, 5.3], [7.7, 7.31, 6.18], [9.61, 5.6, 6.98], [9.62, 8.17, 7.88], [7.69, 6.45, 8.72], [9.61, 4.75, 9.55], [9.63, 7.31, 10.47], [7.64, 5.56, 11.29], [7.68, 8.13, 12.02], [9.14, 6.17, 13.27], [7.68, 8.11, 14.52], [7.64, 5.55, 15.25], [9.63, 7.29, 16.08], [9.61, 4.74, 16.99], [7.69, 6.43, 17.82], [9.62, 8.15, 18.67], [9.61, 5.58, 19.57], [7.7, 7.29, 20.36], [7.69, 4.7, 21.24], [9.61, 6.43, 22.11], [7.69, 8.13, 22.92], [7.69, 5.58, 23.81], [9.61, 9.9, 2.74], [9.61, 12.45, 3.62], [11.54, 10.74, 4.44], [9.61, 9.02, 5.31], [9.61, 11.61, 6.17], [11.54, 9.9, 6.99], [11.54, 12.47, 7.87], [9.62, 10.75, 8.72], [11.54, 9.03, 9.59], [11.53, 11.54, 10.47], [9.56, 9.9, 11.24], [9.58, 12.42, 12.04], [11.54, 11.01, 13.26], [9.58, 12.4, 14.5], [9.56, 9.89, 15.29], [11.54, 11.53, 16.07], [11.54, 9.01, 16.95], [9.62, 10.73, 17.82], [11.54, 12.45, 18.68], [11.54, 9.88, 19.55], [9.61, 11.59, 20.37], [9.61, 9.0, 21.23], [11.54, 10.72, 22.1], [9.61, 12.43, 22.92], [9.61, 9.87, 23.8], [3.26, 4.32, 13.26], [1.92, 2.3, 13.28]], "top_of_the_easiest_route_A": [[3.84, 0.48, 1.17], [3.84, 3.02, 1.84], [3.84, 3.0, 24.7], [3.84, 0.45, 25.37], [1.92, 2.21, 26.58], [5.77, 4.78, 1.17], [5.77, 7.32, 1.84], [5.77, 7.3, 24.7], [5.77, 4.75, 25.37], [3.84, 6.51, 26.58], [7.69, 9.08, 1.17], [7.69, 11.62, 1.84], [7.69, 11.59, 24.7], [7.69, 9.05, 25.37], [5.77, 10.81, 26.58], [9.61, 4.78, 1.17], [9.61, 7.32, 1.84], [9.61, 7.3, 24.7], [9.61, 4.75, 25.37], [7.69, 6.51, 26.58], [11.54, 9.08, 1.17], [11.54, 11.62, 1.84], [11.54, 11.59, 24.7], [11.54, 9.05, 25.37], [9.61, 10.81, 26.58], [1.92, 1.3, 2.73], [1.92, 3.86, 3.62], [3.84, 2.16, 4.43], [1.92, 0.44, 5.3], [1.92, 3.02, 6.19], [3.84, 1.31, 6.98], [3.84, 3.89, 7.86], [1.93, 2.18, 8.75], [3.84, 0.49, 9.58], [3.84, 3.04, 10.46], [1.88, 1.31, 11.33], [1.7, 3.84, 12.04], [1.78, 3.83, 14.54], [1.91, 1.27, 15.19], [3.84, 2.98, 16.14], [3.84, 0.43, 16.96], [1.92, 2.12, 17.8], [3.84, 3.85, 18.7], [3.84, 1.27, 19.56], [1.92, 2.98, 20.35], [1.92, 0.4, 21.24], [3.84, 2.12, 22.11], [1.92, 3.82, 22.92], [1.92, 1.28, 23.81], [3.84, 5.6, 2.74], [3.84, 8.16, 3.61], [5.77, 6.46, 4.42], [3.84, 4.73, 5.3], [3.84, 7.33, 6.15], [5.76, 5.61, 6.96], [5.76, 8.2, 7.87], [3.84, 6.49, 8.68], [5.78, 4.77, 9.54], [5.78, 7.32, 10.43], [3.84, 5.64, 11.15], [3.84, 8.08, 12.03], [5.82, 6.37, 13.25], [3.84, 7.98, 14.52], [3.84, 5.53, 15.38], [5.77, 7.26, 16.11], [5.78, 4.72, 17.02], [3.84, 6.44, 17.86], [5.76, 8.15, 18.67], [5.76, 5.57, 19.58], [3.84, 7.29, 20.39], [3.84, 4.7, 21.24], [5.77, 6.42, 22.12], [3.84, 8.13, 22.92], [3.84, 5.57, 23.81], [5.77, 9.9, 2.73], [5.77, 12.46, 3.62], [7.69, 10.76, 4.43], [5.77, 9.04, 5.3], [5.77, 11.62, 6.19], [7.68, 9.91, 6.98], [7.7, 12.48, 7.87], [5.76, 10.77, 8.75], [7.69, 9.05, 9.55], [7.73, 11.6, 10.39], [5.8, 9.9, 11.33], [5.99, 12.43, 12.04], [7.68, 10.67, 13.3], [5.92, 12.43, 14.53], [5.78, 9.87, 15.19], [7.72, 11.55, 16.12], [7.69, 9.01, 16.98], [5.77, 10.72, 17.8], [7.7, 12.44, 18.67], [7.69, 9.87, 19.56], [5.77, 11.58, 20.35], [5.77, 9.0, 21.24], [7.69, 10.72, 22.11], [5.77, 12.42, 22.92], [5.77, 9.87, 23.81], [7.69, 5.6, 2.73], [7.69, 8.16, 3.62], [9.61, 6.46, 4.43], [7.69, 4.73, 5.3], [7.68, 7.32, 6.18], [9.62, 5.61, 6.98], [9.6, 8.19, 7.87], [7.67, 6.46, 8.71], [9.61, 4.75, 9.55], [9.57, 7.3, 10.39], [7.74, 5.61, 11.34], [7.68, 8.13, 12.05], [9.63, 6.38, 13.3], [7.68, 8.09, 14.48], [7.73, 5.56, 15.2], [9.58, 7.26, 16.12], [9.62, 4.71, 16.98], [7.68, 6.42, 17.83], [9.6, 8.14, 18.67], [9.61, 5.57, 19.56], [7.68, 7.28, 20.35], [7.69, 4.7, 21.24], [9.61, 6.42, 22.11], [7.69, 8.12, 22.92], [7.69, 5.57, 23.81], [9.61, 9.9, 2.73], [9.62, 12.46, 3.62], [11.53, 10.76, 4.42], [9.61, 9.03, 5.3], [9.62, 11.62, 6.18], [11.54, 9.91, 6.96], [11.54, 12.5, 7.87], [9.63, 10.76, 8.71], [11.53, 9.06, 9.54], [11.53, 11.62, 10.42], [9.56, 9.91, 11.34], [9.62, 12.43, 12.05], [11.48, 10.67, 13.26], [9.62, 12.39, 14.48], [9.57, 9.86, 15.2], [11.53, 11.56, 16.11], [11.53, 9.02, 17.02], [9.62, 10.72, 17.83], [11.54, 12.45, 18.67], [11.54, 9.87, 19.58], [9.62, 11.58, 20.35], [9.61, 8.99, 21.24], [11.54, 10.72, 22.12], [9.62, 12.42, 22.92], [9.61, 9.87, 23.81], [3.84, 4.34, 13.21], [3.84, 1.55, 13.36]]}, "run_times": ["search for forms and paths on the learned potential PET-MAD, 34 runs (107 to 151 atoms): 2 to 2,783 s each on 8 vCPUs (AMD EPYC, Intel Xeon).", "search for forms and paths on the learned potential PET-MAD, 2 runs (149 to 151 atoms): 5,660 to 10,501 s each on 16 vCPUs (AMD EPYC, Intel Xeon).", "force constants on the learned potential PET-MAD, from which DFT's optimiser starts, 29 runs (149 to 151 atoms): 43 to 356 s each on 8 vCPUs (AMD EPYC, Intel Xeon).", "r²SCAN relaxations of forms, paths and saddles in the DFT code, 39 runs (149 to 151 atoms): 13 to 259 s each on one H100.", "r²SCAN single point, with a search for lower electronic states, in the DFT code, 28 runs (107 to 151 atoms): 42 to 93 s each on one H100.", "PBEsol stresses of the perfect crystal, for its lattice, in the DFT code (1 atoms): 5 s on 16 vCPUs (AMD EPYC).", "PBEsol single point, with a search for lower electronic states, in the DFT code, 10 runs (149 to 151 atoms): 25 to 31 s each on one H100.", "RPBE stresses of the perfect crystal, for its lattice, in the DFT code (1 atoms): 5 s on 16 vCPUs (AMD EPYC).", "RPBE single point, with a search for lower electronic states, in the DFT code (150 atoms): 717 s on 16 vCPUs (Intel Xeon 6975P-C).", "RPBE single point, with a search for lower electronic states, in the DFT code, 9 runs (149 to 151 atoms): 26 to 40 s each on one H100.", "r²SCAN single point, with a search for lower electronic states, in the DFT code, 2 runs (108 to 150 atoms): 49 to 64 s each on one H200.", "PBEsol single point, with a search for lower electronic states, in the DFT code (150 atoms): 23 s on one H200.", "RPBE single point, with a search for lower electronic states, in the DFT code (150 atoms): 28 s on one H200.", "r²SCAN relaxations of forms, paths and saddles in the DFT code, 4 runs (107 to 108 atoms): 460 to 2,091 s each on 8 vCPUs (AMD EPYC 9755).", "PBEsol single point, with a search for lower electronic states, in the DFT code, 4 runs (107 to 108 atoms): 218 to 320 s each on 8 vCPUs (AMD EPYC, AMD EPYC 9755).", "RPBE single point, with a search for lower electronic states, in the DFT code, 4 runs (107 to 108 atoms): 258 to 461 s each on 8 vCPUs (AMD EPYC, AMD EPYC 9755)."]}